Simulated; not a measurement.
{"material": "amorphous SiO₂/largely crystalline HfO₂ with an oxide layer of 50% Al and 50% W", "family": "dipole layers between amorphous silica and largely crystalline hafnia", "design": {"dopant": "Al", "codopant": "W", "share": 50}, "added_cations_1e14_per_cm2": {"Al": 3.63, "W": 3.63}, "method": "Learned potentials made this structure. NEP89 quenched the two films, and PET-MAD relaxed them, and then, with every mass set to 25 u, melted the middle of the stack at 5000 K, held it at 3200 K for 4.5 ps, cooled it to 1400 K in 9 ps and then to 100 K, and relaxed it. r²SCAN at 500 eV (PAW, Γ point, dipole correction) then relaxed it for up to 12 steps, towards 0.12 eV/Å. Atoms tagged 0 stayed where the potentials put them, and those tagged 2 moved as one body. The undoped stacks' and crystalline oxides' values were calculated beforehand in the DFT code, with the same PAW files. A threshold shift is the vacuum step of a blank, which is the same stack with a layer of HfO₂, less this stack's.", "check_against_measurements": "This method missed its check: for six elements, differences between mean shifts were 0.32 V off, where 0.25 was allowed and predicting no change gives 0.44. That supports a large change's direction, and not its size. The other quantities are unchecked. Measured with Al alone, in other stacks: +40 mV for each 10¹⁴/cm² (Suarez-Segovia et al., IEEE Electron Device Letters), and +0.12 V for 0.56 nm of its oxide (Zheng et al., IEEE Transactions on Electron Devices, 2022). No measured shift was compared for W.", "limits": "There is no silicon channel, gate metal or fixed charge, and the layer was put at the interface by hand. The potentials have no explicit long-range electrostatics. PET-MAD's energies favour large dipoles more than r²SCAN's do, so it probably exaggerates differences between layers. The slab's free faces can set its gap. The melt's height is fixed by an assumed volume for each oxide, which the added thickness mostly repeats.", "note": "This is one small glass. Its step scatters from glass to glass by 0.6 to 1.2 V, depending on the layer, so only the mean of many is a prediction. A state's shares are as the DFT code divides it among the atoms, and another division would give other shares.", "zero_of_the_shifts": "The blank only adds HfO₂ to HfO₂, which should shift nothing, yet its vacuum step lies 0.26 ± 0.05 V from that of the stack with no layer, for an unknown cause. So the zero of these shifts is unsure by about that much, and those from the blank were mostly more negative than the measured ones.", "threshold_shift_of_all_cells_V": {"mean": 0.095, "standard_error": 0.073, "cells": 124, "mean_from_the_stack_with_no_layer": 0.362}, "r2SCAN": {"vacuum_step_hafnia_less_silica_eV": -1.659, "slab_gap_eV": 3.564, "highest_filled_state_shares": {"O": 0.96, "Si": 0.0, "Hf": 0.04, "Al": 0.0, "W": 0.0}, "lowest_empty_state_shares": {"O": 0.37, "Si": 0.0, "Hf": 0.04, "Al": 0.02, "W": 0.57}, "threshold_shift_V": 0.891, "largest_force_left_eV_per_angstrom": 0.095, "dopants": {"Al": {"effective_coordination_number": 4.16, "oxygen_bond_angstrom": 1.785, "share_of_its_oxygens_on_Si": 0.2, "share_of_its_oxygens_on_Hf": 0.4}, "W": {"effective_coordination_number": 4.53, "oxygen_bond_angstrom": 1.833, "share_of_its_oxygens_on_Si": 0.16, "share_of_its_oxygens_on_Hf": 0.37}}, "Si_O_Si_bridges": 45, "oxygens_on_one_Si": 6, "O_O_bonds": 0}, "structure_from_the_learned_potentials": {"cell_angstrom": [10.5, 10.5, 30.0], "elements": "O Si Si O O Si Si O O Si O O O O O O Si Si O O O O O Si O O O O O Si O O Si Si Si O O O O O Si O Si O O Si O Si O O O O O O Si Si Si O Si O Si O O O O O Si Si Si O O O O O Hf O O O O O Hf O Hf O Hf O O O O Hf O O O O O Hf O Hf Hf O Hf O O Hf Hf O O O O Hf O O Hf O O Hf Hf O Hf Hf O Hf Hf O O O Hf O O O O Hf O Hf O O Hf Hf O O O O O O O O O Al O W O O O O O Al O O Al O W O O W W Al O O O O", "tags": "10001001011011011111001100001111101001110010110010011001110010110010011122221221212122121122222112222121121211221221121211111121211221122211111111111111111111111111111111", "positions_angstrom": [[10.332, 2.19, 9.92], [0.858, 0.258, 6.751], [0.683, 7.931, 6.403], [0.767, 7.976, 8.033], [6.042, 8.708, 17.303], [5.648, 7.048, 6.658], [1.409, 3.101, 6.816], [4.955, 4.749, 12.152], [6.904, 7.275, 5.605], [0.228, 0.945, 10.935], [9.33, 8.507, 13.623], [8.52, 2.298, 8.279], [0.01, 9.916, 10.331], [8.16, 9.809, 11.514], [2.857, 6.079, 8.123], [3.116, 3.19, 13.158], [3.93, 6.037, 11.941], [9.225, 3.165, 12.05], [9.286, 7.284, 11.311], [5.607, 9.94, 12.001], [10.346, 3.455, 6.558], [1.143, 9.414, 5.869], [0.594, 9.948, 19.072], [8.488, 8.355, 12.25], [4.306, 6.373, 6.002], [8.108, 4.556, 7.057], [7.948, 8.412, 7.69], [8.141, 2.042, 5.805], [10.111, 1.72, 12.275], [7.538, 2.514, 9.622], [9.69, 4.597, 11.346], [1.726, 3.839, 11.069], [4.68, 3.583, 13.274], [8.178, 8.204, 6.069], [6.716, 10.263, 10.857], [1.36, 10.481, 8.274], [1.685, 6.778, 5.875], [1.85, 1.281, 10.748], [6.389, 9.196, 9.679], [4.513, 7.452, 12.382], [8.206, 0.493, 6.359], [6.148, 6.028, 7.806], [9.854, 4.297, 14.568], [6.993, 0.261, 7.454], [2.579, 5.693, 12.793], [5.58, 8.551, 12.885], [1.627, 2.932, 8.403], [8.802, 3.104, 6.882], [0.708, 6.081, 9.858], [5.395, 8.51, 7.387], [6.852, 3.969, 9.308], [8.0, 2.713, 11.155], [2.086, 8.305, 9.886], [9.749, 0.4, 6.873], [2.838, 5.842, 6.529], [1.403, 2.686, 9.974], [9.682, 5.954, 10.444], [5.468, 2.212, 13.543], [6.639, 9.308, 8.122], [1.596, 1.596, 6.183], [1.956, 4.2, 12.663], [2.412, 4.269, 6.243], [7.019, 7.801, 12.659], [6.662, 1.156, 9.989], [9.667, 7.594, 5.88], [8.064, 9.692, 5.364], [2.213, 6.684, 9.529], [0.899, 9.18, 9.124], [7.376, 5.182, 8.374], [8.559, 5.901, 9.252], [0.709, 4.191, 13.678], [3.433, 6.13, 10.431], [4.601, 6.503, 22.824], [4.271, 8.253, 24.635], [3.122, 10.003, 24.209], [7.08, 4.753, 24.589], [8.623, 1.195, 17.259], [9.524, 8.256, 24.632], [7.122, 10.007, 22.63], [9.736, 3.55, 15.98], [0.458, 1.253, 23.103], [0.741, 6.41, 19.029], [5.715, 4.752, 23.111], [5.949, 8.447, 20.642], [3.125, 3.003, 24.207], [1.827, 4.759, 24.585], [6.021, 4.711, 21.025], [7.128, 6.497, 22.628], [3.736, 10.018, 18.918], [7.404, 9.998, 20.44], [4.598, 3.003, 22.816], [4.597, 10.006, 22.825], [9.85, 6.507, 22.82], [1.826, 1.253, 24.575], [9.523, 4.759, 24.636], [2.135, 9.959, 20.438], [3.484, 2.97, 18.919], [8.378, 6.504, 24.212], [5.713, 1.256, 23.114], [9.521, 1.249, 24.631], [8.377, 3.004, 24.218], [8.497, 9.497, 18.63], [1.873, 3.007, 22.623], [2.125, 2.967, 20.546], [4.755, 4.654, 19.461], [7.128, 3.004, 22.631], [3.269, 1.214, 20.768], [9.849, 3.007, 22.827], [0.759, 1.271, 20.867], [10.202, 1.363, 18.997], [9.843, 10.004, 22.814], [7.082, 8.253, 24.581], [9.929, 4.822, 19.428], [1.873, 10.0, 22.622], [1.877, 6.503, 22.623], [7.433, 2.945, 20.487], [7.353, 6.543, 20.509], [4.267, 1.258, 24.635], [4.635, 8.104, 18.954], [3.125, 6.502, 24.21], [0.758, 8.195, 20.942], [4.725, 1.3, 19.334], [2.076, 6.462, 20.537], [8.531, 8.28, 20.78], [0.713, 4.798, 21.034], [8.718, 6.452, 19.046], [0.464, 4.758, 23.108], [1.686, 2.192, 15.084], [1.83, 8.255, 24.58], [8.764, 3.196, 18.721], [3.245, 8.164, 20.503], [8.376, 10.003, 24.211], [7.079, 1.258, 24.59], [9.973, 8.123, 19.21], [5.869, 6.413, 19.135], [4.27, 4.749, 24.63], [0.462, 8.257, 23.104], [5.711, 8.255, 23.111], [4.126, 1.974, 16.326], [6.007, 1.238, 20.989], [8.494, 4.693, 20.829], [8.605, 1.21, 20.376], [6.317, 6.561, 15.47], [3.261, 4.71, 20.838], [6.011, 3.022, 19.068], [3.352, 6.25, 18.848], [9.574, 5.924, 14.852], [5.29, 8.001, 15.854], [6.393, 0.213, 18.726], [9.913, 7.705, 15.286], [3.867, 7.424, 16.707], [6.398, 0.458, 15.894], [7.653, 4.856, 17.063], [5.241, 8.899, 14.406], [2.259, 4.457, 16.669], [8.341, 3.036, 16.941], [1.061, 7.934, 14.963], [0.679, 3.177, 19.147], [3.207, 5.868, 17.121], [1.41, 1.468, 17.587], [6.161, 4.889, 16.095], [6.798, 3.001, 15.903], [8.756, 3.646, 13.543], [2.389, 2.57, 16.564], [7.481, 10.122, 17.079], [5.588, 1.855, 15.246], [4.981, 4.38, 14.7], [4.795, 4.886, 17.275], [8.428, 9.138, 15.939], [10.052, 7.729, 17.088]]}, "structure_after_r2SCAN": {"cell_angstrom": [10.5, 10.5, 30.0], "elements": "O Si Si O O Si Si O O Si O O O O O O Si Si O O O O O Si O O O O O Si O O Si Si Si O O O O O Si O Si O O Si O Si O O O O O O Si Si Si O Si O Si O O O O O Si Si Si O O O O O Hf O O O O O Hf O Hf O Hf O O O O Hf O O O O O Hf O Hf Hf O Hf O O Hf Hf O O O O Hf O O Hf O O Hf Hf O Hf Hf O Hf Hf O O O Hf O O O O Hf O Hf O O Hf Hf O O O O O O O O O Al O W O O O O O Al O O Al O W O O W W Al O O O O", "tags": "10001001011011011111001100001111101001110010110010011001110010110010011122221221212122121122222112222121121211221221121211111121211221122211111111111111111111111111111111", "positions_angstrom": [[10.378, 2.217, 9.952], [0.858, 0.258, 6.751], [0.683, 7.931, 6.403], [0.767, 7.976, 8.033], [6.467, 8.67, 17.203], [5.648, 7.048, 6.658], [1.409, 3.101, 6.816], [5.174, 4.852, 12.055], [6.904, 7.275, 5.605], [0.264, 0.935, 10.936], [9.442, 8.405, 13.517], [8.52, 2.298, 8.279], [0.017, 9.922, 10.324], [8.227, 9.814, 11.49], [2.857, 6.079, 8.123], [3.46, 3.182, 13.04], [4.072, 6.086, 11.9], [9.335, 3.179, 12.033], [9.35, 7.294, 11.194], [5.681, 9.979, 12.004], [10.346, 3.455, 6.558], [1.143, 9.414, 5.869], [1.049, 9.855, 18.926], [8.566, 8.332, 12.167], [4.306, 6.373, 6.002], [8.108, 4.556, 7.057], [7.948, 8.412, 7.69], [8.141, 2.042, 5.805], [10.14, 1.684, 12.277], [7.578, 2.545, 9.642], [9.816, 4.601, 11.33], [1.922, 3.81, 11.008], [5.01, 3.635, 13.154], [8.178, 8.204, 6.069], [6.783, 10.283, 10.854], [1.36, 10.481, 8.274], [1.685, 6.778, 5.875], [1.885, 1.251, 10.738], [6.415, 9.22, 9.683], [4.557, 7.519, 12.399], [8.206, 0.493, 6.359], [6.148, 6.028, 7.806], [10.181, 4.269, 14.501], [6.993, 0.261, 7.454], [2.766, 5.645, 12.772], [5.69, 8.572, 12.845], [1.627, 2.932, 8.403], [8.802, 3.104, 6.882], [0.778, 6.052, 9.833], [5.395, 8.51, 7.387], [6.852, 3.969, 9.308], [8.063, 2.789, 11.167], [2.092, 8.316, 9.886], [9.749, 0.4, 6.873], [2.838, 5.842, 6.529], [1.471, 2.66, 9.965], [9.751, 5.932, 10.396], [5.845, 2.278, 13.386], [6.639, 9.308, 8.122], [1.596, 1.596, 6.183], [2.227, 4.126, 12.59], [2.412, 4.269, 6.243], [7.086, 7.778, 12.534], [6.731, 1.187, 10.025], [9.667, 7.594, 5.88], [8.064, 9.692, 5.364], [2.26, 6.699, 9.53], [0.899, 9.18, 9.124], [7.376, 5.182, 8.374], [8.604, 5.849, 9.231], [0.981, 4.005, 13.582], [3.524, 6.206, 10.41], [5.056, 6.412, 22.677], [4.726, 8.161, 24.488], [3.577, 9.911, 24.062], [7.535, 4.662, 24.442], [9.036, 1.149, 17.122], [9.979, 8.164, 24.485], [7.578, 9.915, 22.482], [10.136, 3.501, 15.903], [0.914, 1.162, 22.956], [1.165, 6.324, 18.878], [6.17, 4.661, 22.963], [6.399, 8.377, 20.488], [3.58, 2.911, 24.06], [2.283, 4.667, 24.438], [6.473, 4.624, 20.879], [7.583, 6.406, 22.48], [4.18, 9.935, 18.8], [7.847, 9.923, 20.302], [5.054, 2.912, 22.669], [5.052, 9.914, 22.677], [10.305, 6.415, 22.672], [2.281, 1.162, 24.428], [9.978, 4.667, 24.488], [2.586, 9.872, 20.296], [3.902, 2.887, 18.777], [8.834, 6.412, 24.065], [6.168, 1.164, 22.967], [9.976, 1.157, 24.484], [8.832, 2.913, 24.07], [8.945, 9.467, 18.5], [2.328, 2.916, 22.476], [2.544, 2.884, 20.394], [5.186, 4.568, 19.336], [7.584, 2.912, 22.484], [3.704, 1.139, 20.64], [10.304, 2.916, 22.68], [1.205, 1.168, 20.718], [10.635, 1.245, 18.846], [10.298, 9.912, 22.667], [7.537, 8.161, 24.434], [10.35, 4.74, 19.275], [2.328, 9.909, 22.475], [2.332, 6.411, 22.475], [7.872, 2.874, 20.34], [7.797, 6.473, 20.362], [4.723, 1.166, 24.488], [5.049, 8.0, 18.82], [3.58, 6.411, 24.063], [1.204, 8.105, 20.793], [5.146, 1.226, 19.206], [2.499, 6.368, 20.392], [8.98, 8.207, 20.637], [1.156, 4.704, 20.876], [9.139, 6.38, 18.894], [0.919, 4.666, 22.961], [2.115, 2.088, 14.966], [2.285, 8.164, 24.432], [9.144, 3.14, 18.592], [3.686, 8.065, 20.368], [8.832, 9.911, 24.064], [7.534, 1.166, 24.443], [10.403, 8.049, 19.05], [6.292, 6.334, 19.012], [4.725, 4.657, 24.483], [0.918, 8.165, 22.957], [6.166, 8.163, 22.964], [4.564, 1.916, 16.171], [6.449, 1.148, 20.846], [8.946, 4.624, 20.695], [9.045, 1.136, 20.237], [6.751, 6.566, 15.377], [3.703, 4.613, 20.714], [6.432, 2.94, 18.935], [3.776, 6.141, 18.728], [10.026, 5.904, 14.755], [5.688, 7.963, 15.777], [6.837, 0.187, 18.578], [10.235, 7.725, 15.15], [4.289, 7.341, 16.629], [6.846, 0.443, 15.732], [8.06, 4.805, 16.936], [5.494, 8.917, 14.392], [2.69, 4.369, 16.539], [8.723, 2.985, 16.826], [1.315, 8.15, 14.728], [1.072, 3.073, 19.01], [3.637, 5.767, 17.006], [1.875, 1.364, 17.477], [6.582, 4.873, 15.95], [7.193, 2.978, 15.758], [8.972, 3.703, 13.547], [2.823, 2.481, 16.438], [7.873, 10.103, 16.964], [6.005, 1.83, 15.071], [5.349, 4.42, 14.576], [5.239, 4.82, 17.152], [8.837, 9.103, 15.836], [10.492, 7.684, 16.944]]}, "run_times": ["melt and quench of 2 cells with the learned potential PET-MAD, 64 runs (170 atoms): 2,884 to 5,459 s each on 4 vCPUs (AMD EPYC).", "r²SCAN relaxation, 127 runs (170 atoms): 126 to 1,342 s each on 16 vCPUs (AMD EPYC, Intel Xeon).", "HSE06 single point, 4 runs (170 atoms): 478 to 1,537 s each on 16 vCPUs (AMD EPYC, Intel Xeon)."]}